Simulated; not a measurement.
{"formula": "Y3Rh2AgIn3", "space_group": "P-62m", "property": "surface energy and work function", "of": {"face": "(1 1 -2 0)", "terminations": ["2 In, with Rh2Ag at 1.03 Å beneath it as cut", "In, with 2 Y at 0.47 Å beneath it as cut"]}, "method": {"name": "r²SCAN on a slab", "program": "dft", "known_error": "In our r²SCAN tests, work functions were 0.2 eV too low on average and up to 0.7 (37 faces of 16 crystals), and five elements' mean surface energies within 21% of measurement; compounds' are untested."}, "notes": ["The surface stress is rough: in our test on one face of a metal, it went from 0.8 to 1.9 N/m with the mesh and the thickness.", "The cut breaks 19.6 Y–In (3.12 to 3.38 Å), 7.8 Rh–In (2.84 Å), 7.8 Y–Rh (3.01 Å) and 2.0 Y–Ag (3.16 Å) bonds per nm², for the two new faces together.", "The slab's two sides differ, so its energy and stress are their means, and any pair of numbers is in the order of the terminations.", "The slab is bare and stoichiometric. A learned potential (PET-OMat) chose its cut and starting positions, from which r²SCAN relaxed it, with its middle held. A reconstruction may have been missed, and no other thickness was tried."], "structure": {"cell": {"a": 7.674, "c": 3.837}, "sites": [["Y", "3f", 0.4119, 0, 0], ["Rh", "2d", "1/3", "2/3", 0.5], ["Ag", "1a", 0, 0, 0], ["In", "3g", 0.7323, 0, 0.5]], "relaxed_in": "r²SCAN", "starting_structure": "a calculated one from the Open Quantum Materials Database", "slab": {"atoms": 27, "thickness_A": 11.5, "surface_cell": {"a": 3.84, "b": 13.29, "gamma": 90.0}}}, "values": {"mean_surface_energy_J_per_m2": 1.28, "work_function_eV": [4.03, 3.41], "mean_tensile_surface_stress_averaged_over_directions_N_per_m": 1.6, "outer_atoms_move_out_from_slab_middle_A": [{"In": 0.0}, {"In": 0.04}]}, "ground_state": {"method": "r²SCAN", "program": "dft", "energy_above_hull_meV_per_atom": 13, "magnetic_order": "none"}, "notes_on_the_results": {"notes": ["Another cut of this face gives 1.27 J/m², as the mean of its two sides."]}, "run_times": {"this_property": ["The learned potential PET-OMat, first guess at the structure, which DFT may not use (9 atoms): 9 s on 4 vCPUs (AMD EPYC).", "The learned potential PET-OMat, screening and relaxations of candidate slabs, 3 runs (at most 112 atoms): from 39 s (1 face) to 3.4 min (9 faces) on 16 vCPUs (AMD EPYC), summing to 4.9 min.", "r²SCAN relaxation in a fixed cell, 6 runs (cell with vacuum): from 29 s (18 atoms, 50 k-points, 6 steps) to 8.1 min (72 atoms, 15 k-points, 5 steps) on 16 vCPUs, summing to 15 min.", "r²SCAN single point, 8 runs: from 31 s (18 atoms, 600 k-points) to 3.9 min (72 atoms, 28 k-points, cell with vacuum) on 16 vCPUs, summing to 14 min.", "r²SCAN single point, 3 runs (9 atoms): from 4.2 min (1,200 k-points) to 4.4 min (1,176 k-points) on 4 vCPUs (Intel Xeon), summing to 13 min.", "Together these used 9.9 vCPU-hours.", "These runs were for 6 cuts of its faces together."]}}